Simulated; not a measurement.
{"material": "amorphous B₅₁Mg₂₆Si₁₃Ca₁₀ oxide", "nominal_atomic_percent": {"B": 21.38, "Ca": 4.19, "Mg": 10.9, "O": 58.07, "Si": 5.45}, "how_its_cells_were_made": "The learned potential PET-MAD-S 1.6 cooled 6 melts of about 101 atoms (starting temperature 2400 to 3200 K) at 67 to 89 K/ps, with its pressure corrected to DFT's, to 45% of their starting temperature, and then to 300 K in a few ps. VASP, in r²SCAN+rVV10 without spin, then relaxed each glass's atoms and volume at 0 K. Springs kept the hot anions from pairing. So fast a quench leaves more disorder than a real glass has, and the composition may really crystallise or unmix.", "cells": 6, "density": {"method": "The volume that VASP's r²SCAN+rVV10 gave after the learned potential's quench.", "known_error": "It was 4% from the measured density (root mean square) in 45 oxide glasses and dense films.", "g_per_cm3": 2.53}, "thermal_conductivity": {"method": "Calculated by the harmonic theory of Allen and Feldman, in r²SCAN+rVV10 without spin, by our plane-wave PAW DFT code. That relaxed each cell's atoms again at its volume, to 0.003 eV/Å, and found its force constants by perturbation theory, at 500 eV and Γ. They were interpolated to 4×4×4 wavevectors, with the long-ranged forces of the Born charges. A mode's diffusivity sums its couplings to the others by the heat flux, and we gave that sum's delta function a Gaussian's standard deviation of 1.5 to 1.6 meV, which is four spacings of the lower half of the modes. The modes have Bose–Einstein statistics, and the structure is frozen at every temperature. Anharmonicity, the long free paths of sound waves, any electrons' heat and a film's interfaces are left out.", "known_error": "It usually reads low, and it failed its check on films. For about 55 bulk oxide glasses at room temperature, it gave a median 0.8 of the measured value, and 0.65 to 1.1 for eight in ten. About a quarter of those were measured as diffusivities, which we multiplied by our own heat capacities. For 19 oxide and nitride films the median was 0.8 too, but that range was 0.5 to 1.6, and it predicted the changes between one laboratory's films no better than assuming none. In–Zn and In–Ga–Zn oxides read 0.45 to 0.75, and no oxide of Hf or Zr could be checked. Other temperatures are nearly unchecked, and the cold values can be much lower still, as Si₃N₄'s was at 100 K.", "numerical_tests": "In tests on three to fourteen oxide cells each, other k-points, a higher cutoff or HSE06 moved the value at 300 K by under 2%. Twice the atoms moved Al₂O₃'s by 2%, and SiO₂'s by −1 ± 8%. VASP's force constants, with our own sum, agreed within 3% in two cells.", "cautions": ["Some of these results are doubtful; see the notes after them."], "at_300_k_w_per_m_k": 0.833, "its_standard_error_over_the_cells": 0.03, "by_cell_at_300_k_w_per_m_k": {"1": 0.959, "2": 0.821, "3": 0.738, "4": 0.801, "5": 0.829, "6": 0.847}, "thermal_diffusivity_at_300_k_mm2_per_s": 0.389, "by_temperature_w_per_m_k": {"100 K": 0.43, "150 K": 0.592, "200 K": 0.701, "250 K": 0.777, "300 K": 0.833, "400 K": 0.909, "500 K": 0.959, "600 K": 0.993}, "notes_on_the_results": {"cautions": ["In cells 1 and 4, some interpolated modes away from Γ are imaginary, and are left out."]}}, "minimum_thermal_conductivity": {"method": "Cahill and Pohl's formula, for comparison, with the speeds of sound from Voigt's averages of VASP's r²SCAN+rVV10 elastic constants. For those a learned potential proposed how the ions follow a strain.", "known_error": "For about 75 oxides and nitrides, the value at 300 K was a median 1.0 times the measured one, and 0.7 to 1.6 for eight in ten. Such cells' Young's moduli average about a fifth under the measured ones, so the speeds are probably a tenth low.", "longitudinal_and_transverse_speeds_km_per_s": [6.17, 3.24], "at_300_k_w_per_m_k": 1.2, "at_high_temperature_w_per_m_k": 1.4}, "thermodynamics": {"method": "Our harmonic sums over the same r²SCAN+rVV10 modes of our DFT code, at constant volume.", "known_error": "They weren't checked against measurements. They leave out anharmonicity, expansion, the glass transition and the configurational entropy.", "heat_capacity_j_per_g_k": {"100 K": 0.307, "150 K": 0.479, "200 K": 0.624, "250 K": 0.744, "300 K": 0.844, "400 K": 0.996, "500 K": 1.1, "600 K": 1.18}, "vibrational_entropy_at_300_k_j_per_k_and_mole_of_atoms": 14.1, "zero_point_energy_mev_per_atom": 108.0}, "vibrations": {"method": "Our sums over the same harmonic r²SCAN+rVV10 modes and Allen–Feldman diffusivities of our DFT code, with the cells pooled. A participation ratio is 1 where all atoms share a mode's energy equally.", "known_error": "They weren't checked against measurements. In four cells of various glasses, VASP's wavenumbers agreed within about 5 cm⁻¹ (root mean square). So small a cell describes the lowest band poorly, and overstates a localised mode's participation ratio.", "columns": ["per cent of the modes", "their mean diffusivity in mm²/s", "per cent of the conductivity at 300 K", "their mean participation ratio at Γ", "per cent of the infrared intensity at Γ, by the Born charges of every cell"], "by_wavenumber_per_cm": {"0 to 100": [5.0, 0.826, 17.9, 0.39, 0.3], "100 to 200": [13.2, 0.538, 29.6, 0.39, 1.6], "200 to 300": [13.2, 0.437, 22.3, 0.38, 3.6], "300 to 400": [10.9, 0.345, 13.1, 0.36, 5.1], "400 to 500": [9.1, 0.286, 7.9, 0.36, 4.8], "500 to 600": [8.2, 0.192, 4.0, 0.31, 4.7], "600 to 700": [7.7, 0.119, 1.9, 0.22, 4.5], "700 to 800": [7.0, 0.123, 1.4, 0.21, 4.5], "800 to 900": [3.7, 0.098, 0.5, 0.17, 4.6], "900 to 1000": [3.8, 0.1, 0.4, 0.15, 7.1], "1000 to 1100": [4.1, 0.111, 0.3, 0.12, 10.5], "1100 to 1200": [2.8, 0.148, 0.2, 0.1, 11.2], "1200 to 1300": [3.4, 0.161, 0.2, 0.1, 11.1], "1300 to 1400": [2.9, 0.182, 0.2, 0.08, 11.2], "1400 to 1500": [3.5, 0.225, 0.2, 0.09, 11.4], "1500 to 1600": [1.3, 0.172, 0.0, 0.05, 3.8]}}, "dielectric_response": {"method": "Perturbation theory in r²SCAN+rVV10 by our DFT code, on a shifted 2×2×2 mesh, with the ions' part from the harmonic modes at Γ. One soft mode can dominate that part in a cell, so these are medians over every cell.", "known_error": "These weren't themselves checked against measurements. In 356 oxide cells both constants were a median 2% above those of a method in VASP, whose static constant erred by about 25% against measured oxides. That one was 1.6 to 1.8 times too high for five of nine films with much La or Zr, and only 0.4 to 0.6 of the four highest measured constants, those of Nb₂O₅, SrTa₂O₆, LaLuO₃ and a bismuth borate.", "electronic_dielectric_constant": 2.49, "static_dielectric_constant": 6.48, "mean_born_charges_e": {"B": 2.14, "Ca": 2.37, "Mg": 2.04, "O": -1.64, "Si": 3.15}}, "run_times": ["r²SCAN+rVV10 relaxation, perturbation theory with a field and Allen–Feldman sums in our DFT code, 6 runs (97 to 103 atoms): 377 to 445 s each on 16 vCPUs (AMD EPYC)."]}